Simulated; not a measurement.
{"formula": "La2ZnCoO6", "space_group": "R-3", "property": "electric field gradients and quadrupole couplings", "method": {"name": "r²SCAN+U (U = 2.3 eV on Co)", "program": "dft", "known_error": "In our tests on 74 crystals, none a known magnet or with a U, 83 quadrupole couplings lay typically 10% from the measured ones, but small ones can be far off, and in four salts with nearly degenerate d orbitals Fe's Mössbauer splittings were mostly 1.6 to 3 times too large."}, "notes": ["The gradients are for atoms at rest. Vzz is the tensor's principal value of largest size. A coupling is the size of eQVzz/h, for the isotope's tabulated quadrupole moment Q (Stone, IAEA, INDC(NDS)-0833, 2021).", "The gradients are those of the magnetic state, whose order, uneven filling of the orbitals or slight distortion can give a site a gradient or an asymmetry that the structure's symmetry forbids. Where it makes a site's atoms differ, the largest is given. An NQR line leaves out the hyperfine field of that order, which would split it.", "The remaining notes are on the crystal's structure and ground state.", "In our tests on oxides, the gap in r²SCAN with a U missed measured ones by 0.5 eV on average, and was about as often too wide as too narrow.", "r²SCAN+U can choose the wrong magnetic order, or give one to a crystal that really has none."], "caution": "The crystal's structure or ground state is in some doubt; see the notes after the results.", "values": {"sites": {"La": {"Vzz_1e21_V_per_m2": 7.6, "asymmetry": 0.0, "isotope": "139La", "quadrupole_coupling_size_MHz": 37.8, "highest_NQR_line_MHz": 8.11}, "Zn": {"Vzz_1e21_V_per_m2": 0.74, "asymmetry": 0.0, "isotope": "67Zn", "quadrupole_coupling_size_MHz": 2.17, "highest_NQR_line_MHz": 0.652}, "Co": {"Vzz_1e21_V_per_m2": 14.2, "asymmetry": 0.0, "Vzz_axis": "along c", "isotope": "59Co", "quadrupole_coupling_size_MHz": 144, "highest_NQR_line_MHz": 30.9}, "O": {"Vzz_1e21_V_per_m2": 9.45, "asymmetry": 0.21, "isotope": "17O", "quadrupole_coupling_size_MHz": 5.85, "highest_NQR_line_MHz": 1.74}}}, "structure": {"cell": {"a": 5.52, "c": 13.186}, "sites": [["La", "6c", 0, 0, 0.2506], ["Zn", "3a", 0, 0, 0], ["Co", "3b", 0, 0, 0.5], ["O", "18f", 0.0161, 0.449, 0.2478]], "relaxed_in": "r²SCAN+U (U = 2.3 eV on Co)", "starting_structure": "a calculated one from the Materials Project"}, "ground_state": {"method": "r²SCAN+U", "program": "dft", "energy_above_hull_meV_per_atom": 0, "magnetic_order": "antiferromagnetic"}, "notes_on_the_results": {"notes": ["By Löwdin's projections, Co's d orbitals hold 7.07 electrons, and dxy + dx²−y² − (dxz + dyz)/2 − dz² is +0.46, with z along the axis of Vzz. These counts move charge from anions to cations, so they compare only between sites with like neighbours, and to about 0.03 electron. A positive imbalance makes Vzz more positive, but uneven p orbitals, which aren't counted, often outweigh it.", "The remaining notes are on the crystal's structure and ground state.", "The electrons with a U may settle in several states, and this is the lowest that a search found in this cell."]}, "run_times": {"this_property": ["r²SCAN+U single point with electric field gradients (20 atoms, 200 k-points, spin-polarised): 28 s on 16 vCPUs (AMD EPYC).", "r²SCAN+U single point (20 atoms, 200 k-points, spin-polarised): 20 s on 16 vCPUs (AMD EPYC).", "Together these used 13 vCPU-minutes."]}}